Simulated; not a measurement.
{"formula": "Fe5Si3O12", "space_group": "Cc", "property": "piezoelectric response", "method": {"name": "r²SCAN+U (U = 2.5 eV on Fe), from the Berry phases and stresses of strained cells, the Born charges and the vibrations at Γ, at 0 K, with those charges from Berry phases, and with the electronic permittivity in HSE06, in its magnetic order and averaged over that order's domains", "program": "dft", "known_error": "In our tests of r²SCAN on three crystals like wurtzite, d₃₃ was 2 to 20% from the measured one, and a soft crystal's coefficients, or those whose electrons' and atoms' parts largely cancel, can be much further off; none of those tests was on a magnet."}, "notes": ["Perturbation theory here doesn't take r²SCAN with spin, so the electronic permittivity, on which k² and g rest in part, is HSE06's. In our tests HSE06's electronic permittivity was 5% below the measured one in MnO, and 7 to 25% below PBEsol+U's in four oxides.", "The coefficients are the independent ones of one structural domain, in Voigt's notation, with x along a and y in the plane of a and b. e is for a held strain, and d for a free crystal. Both change sign in the inverted crystal.", "The remaining notes are on the crystal's structure and ground state.", "The crystal's structure is within 0.1 Å of space group R-3c.", "In our tests on oxides, the gap in r²SCAN with a U missed measured ones by 0.5 eV on average, and was about as often too wide as too narrow.", "r²SCAN+U can choose the wrong magnetic order, or give one to a crystal that really has none.", "With a U, an order of the d orbitals can distort a crystal far more than it really does."], "structure": {"cell": {"a": 11.749, "b": 16.626, "c": 10.156, "beta": 125.18}, "sites": [["Fe", "4a", 0, 0.0005, 0], ["Fe", "4a", 0, 0.1262, 0.7489], ["Fe", "4a", 0.0018, 0.3731, 0.253], ["Fe", "4a", 0.0626, 0.314, 0.6226], ["Fe", "4a", 0.19, 0.0632, 0.3768], ["Fe", "4a", 0.2509, 0.2501, 0.9999], ["Fe", "4a", 0.2519, 0.2495, 0.5013], ["Fe", "4a", 0.3112, 0.437, 0.6244], ["Fe", "4a", 0.4421, 0.1868, 0.3762], ["Fe", "4a", 0.4998, 0.0007, 0.5002], ["Si", "4a", 0.0613, 0.1877, 0.1251], ["Si", "4a", 0.1888, 0.4367, 0.8766], ["Si", "4a", 0.2495, 0.3759, 0.2489], ["Si", "4a", 0.2506, 0.1236, 0.7497], ["Si", "4a", 0.311, 0.0633, 0.1244], ["Si", "4a", 0.4402, 0.3133, 0.8775], ["O", "4a", 0.0016, 0.0976, 0.1177], ["O", "4a", 0.0506, 0.2588, 0.4158], ["O", "4a", 0.0838, 0.208, 0.9837], ["O", "4a", 0.0867, 0.3939, 0.1019], ["O", "4a", 0.1164, 0.4915, 0.4148], ["O", "4a", 0.1355, 0.3458, 0.8781], ["O", "4a", 0.1446, 0.0493, 0.7131], ["O", "4a", 0.1463, 0.0482, 0.9808], ["O", "4a", 0.1472, 0.4382, 0.6924], ["O", "4a", 0.1805, 0.1963, 0.7892], ["O", "4a", 0.2061, 0.1878, 0.3068], ["O", "4a", 0.2308, 0.3542, 0.3928], ["O", "4a", 0.2675, 0.1443, 0.6042], ["O", "4a", 0.2967, 0.3124, 0.6946], ["O", "4a", 0.322, 0.304, 0.211], ["O", "4a", 0.3504, 0.0613, 0.3074], ["O", "4a", 0.3535, 0.4528, 0.0191], ["O", "4a", 0.3544, 0.4509, 0.2865], ["O", "4a", 0.3653, 0.154, 0.1231], ["O", "4a", 0.3843, 0.0084, 0.5872], ["O", "4a", 0.4139, 0.1048, 0.8947], ["O", "4a", 0.417, 0.2945, 0.0187], ["O", "4a", 0.4536, 0.2399, 0.5934], ["O", "4a", 0.4985, 0.4035, 0.8822]], "relaxed_in": "r²SCAN+U (U = 2.5 eV on Fe)", "starting_structure": "a calculated one from the Materials Project"}, "values": {"largest_longitudinal_e_C_per_m2": 0.31, "largest_longitudinal_d_pC_per_N": 1.4, "largest_shear_d_pC_per_N": 1.3, "size_of_hydrostatic_d_pC_per_N": 0.9, "largest_longitudinal_g_mV_m_per_N": 8.5, "largest_thickness_coupling_k2_percent": 0.2, "largest_shear_thickness_coupling_k2_percent": 0.1, "largest_clamped_film_e31f_C_per_m2": 0.09, "largest_harvesting_figure_GPa": 0.05, "e_C_per_m2": {"e11": 0.31, "e12": 0.07, "e13": 0.05, "e15": 0.03, "e24": -0.03, "e26": 0.06, "e31": -0.03, "e32": 0.07, "e33": -0.03, "e35": 0.05}, "d_pC_per_N": {"d11": 1.4, "d12": -0.2, "d13": -0.3, "d15": 0.5, "d24": -0.3, "d26": 1.0, "d31": -0.2, "d32": 0.6, "d33": -0.3, "d35": 0.8}, "elastic_constants_GPa": {"C11": 265, "C12": 113, "C13": 111, "C22": 251, "C23": 128, "C33": 250, "C44": 77.2, "C55": 61.8, "C66": 61.4, "C15": 1.2, "C25": 1.1, "C35": 2.1, "C46": -0.4}}, "ground_state": {"method": "r²SCAN+U", "program": "dft", "energy_above_hull_meV_per_atom": 42, "magnetic_order": "ferrimagnetic"}, "notes_on_the_results": {"notes": ["The longitudinal e is largest in size along (x, y, z) = (1.00, 0.00, 0.05), at +0.31 C/m². Of that, +0.01 comes from the electrons with the atoms held, and +0.30 from the atoms' shifts.", "A plate's most nearly longitudinal thickness vibration has a coupling k² of up to 0.2%, with the plate's normal along (x, y, z) = (1.00, 0.00, 0.06). Along it, the static permittivity with the cell held is 18.2, and the stiffness against stretching is 266 GPa. A shear thickness vibration's k² is up to 0.1%, with the normal along (x, y, z) = (−0.72, 0.50, 0.48). Its motion is along (x, y, z) = (0.69, 0.51, 0.51), with an e of 0.10 C/m² in size and a stiffness at zero field of 76.9 GPa. The static permittivity along that normal is 18.4.", "In a film that its substrate holds in the plane, the transverse coefficient e₃₁,f, which is the charge on its faces for a stretch in the plane, is up to 0.09 C/m² in size, with the film's normal along (x, y, z) = (0.98, 0.00, 0.21). With that normal, e₃₁,f is −0.09 C/m² for a stretch along (x, y, z) = (−0.21, 0.00, 0.98), against −0.05 for one across that. Of the −0.09, 0.00 comes from the electrons with the atoms held, and −0.09 from the atoms' shifts, to which the vibration at 75 cm⁻¹ (82% Fe and 14% O, by kinetic energy) gives −0.14. The harvesting figure e₃₁,f²/ε is up to 0.05 GPa, with the normal along (x, y, z) = (0.98, 0.00, 0.21), where the film's relative permittivity is 18.2.", "In size, the largest longitudinal d is 1.4 pC/N, along (x, y, z) = (1.00, 0.00, 0.09). The largest voltage coefficient g of a plate with electrodes on its faces, which is d over the free crystal's permittivity, both along its normal, is 8.5 mV m/N, along (x, y, z) = (0.99, 0.00, 0.10). The largest shear coefficient of any cut is 1.3 pC/N in size, with the field along (x, y, z) = (0.61, 0.00, 0.79), and the shear in a plane that contains the field. The hydrostatic coefficient, which is the polarisation that an equal pressure on all sides gives, is 0.9 pC/N in size.", "A comparison in PBEsol, with a U of 3.5 eV on Fe, on the crystal relaxed again, gave no result. One of its runs stopped before its end. That relaxation, and any run in PBEsol with phonons or Berry phases, count in this record's times, but not in its values.", "The remaining notes are on the crystal's structure and ground state.", "The crystal's relaxation began in space group Ia-3d with 80 atoms in the primitive cell, and didn't keep that symmetry."]}, "run_times": {"this_property": ["r²SCAN+U finite-difference Γ-point phonons with their ground state (80 atoms, 3×3×3 k-mesh, spin-polarised): 13 h on 16 vCPUs (AMD EPYC).", "r²SCAN+U single point with Berry-phase polarisation, 494 runs (80 atoms, spin-polarised): from 90 s (3×3×3 k-mesh) to 13 min (4×4×4 k-mesh) on 16 vCPUs, summing to 21 h.", "HSE06 single point (80 atoms, 8 k-points, spin-polarised): 3.3 h on 16 vCPUs (AMD EPYC).", "HSE06 DFPT permittivity and Born charges with their ground state (80 atoms, 8 k-points, further k-points of its own for the field's response, spin-polarised): 59 min on 32 vCPUs (AMD EPYC).", "PBEsol+U single point, 2 runs (80 atoms, 18 k-points, spin-polarised): 68 s to 1.8 min each on 16 vCPUs (AMD EPYC).", "PBEsol+U search for the lowest filling of the orbitals (80 atoms, 8 k-points, spin-polarised, light settings): 3.0 min on 16 vCPUs (AMD EPYC).", "PBEsol+U relaxation, 2 runs (80 atoms, spin-polarised): 3.0 min (18 k-points, 6 steps) and 6.0 min (4×4×4 k-mesh, 2 steps) on 16 vCPUs (AMD EPYC).", "PBEsol+U single point with band energies, 3 runs (80 atoms, 4×4×4 k-mesh, spin-polarised): from 3.8 min (bands at 19 k-points) to 5.2 min (bands at 36 k-points) on 16 vCPUs (AMD EPYC), summing to 13 min.", "PBEsol+U DFPT Γ-point phonons, permittivity and Born charges with their ground state, unfinished (80 atoms, 3×3×3 k-mesh, spin-polarised): 13 h on 32 vCPUs (Intel Xeon).", "Together these used 1028 vCPU-hours."]}}